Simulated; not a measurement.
{"formula": "PaCl3", "space_group": "Cmcm", "property": "band gap", "method": {"name": "HSE06, without phonons or spin–orbit coupling", "program": "dft", "known_error": "We have no test on such magnets, and in our tests on four magnetic dioxides of actinides HSE06 missed the measured gap by 0.3 eV on average."}, "notes": ["Whether the gap is direct is judged in the zone of the magnetic cell, which is twice as large as the crystal's primitive cell and folds its bands.", "HSE06 with spin–orbit coupling isn't set up here for magnets.", "Spin–orbit coupling, which is left out, splits a partly filled f shell, and may change this gap markedly.", "The remaining notes are on the crystal's structure and ground state.", "Few compounds of Pa have been made, so a missing competing phase is likelier than usual.", "A partly filled 5f shell has several states in r²SCAN, and a calculation can end in one that is up to 0.1 eV per atom above the lowest, with another gap and another ranking of the magnetic orders.", "r²SCAN puts the filled 5f levels of protactinium too high and the empty ones too low, so the real gap may be much wider than r²SCAN's, as it was by 1.5 to 2 eV in our tests of three dioxides.", "The ground state's two gaps alone don't show whether spin–orbit coupling has inverted the bands.", "r²SCAN+rVV10 can choose the wrong magnetic order, or give one to a crystal that really has none."], "caution": "The crystal's structure or ground state is in some doubt; see the notes after the results.", "values": {"band_gap_eV": 1.38, "gap_type": "direct", "least_direct_gap_eV": 1.38, "band_gap_with_spin_orbit_eV": null}, "structure": {"cell": {"a": 8.827, "b": 14.171, "c": 3.714}, "sites": [["Pa", "4c", 0, 0.2417, 0.25], ["Cl", "4c", 0, 0.8995, 0.25], ["Cl", "8g", 0.1868, 0.6556, 0.25]], "relaxed_in": "r²SCAN+rVV10", "starting_structure": "a calculated one from the Alexandria database"}, "ground_state": {"method": "r²SCAN+rVV10", "program": "dft", "energy_above_hull_meV_per_atom": 34, "band_gap_eV": 0.55, "band_gap_with_spin_orbit_eV": 0.46, "magnetic_order": "antiferromagnetic"}, "notes_on_the_results": {"notes": ["The remaining notes are on the crystal's structure and ground state.", "The crystal lies 34 meV per atom above another structure of this formula, one built by analogy with a form of CeCl₃, in space group P6_3/m.", "The ground state's moments on protactinium are the spins alone, without the orbital moments that spin–orbit coupling brings. The real moments on protactinium, and their order, may be quite different, or they may vanish."]}, "run_times": {"this_property": ["HSE06 single point with band energies, 2 runs (16 atoms, 24 k-points, bands at 7 k-points, spin-polarised): 5.6 to 7.0 min each on 32 vCPUs (AMD EPYC).", "PBEsol+U single point, 2 runs (16 atoms, 6 k-points, spin-polarised): 14 to 86 s each on 4 vCPUs (AMD EPYC).", "PBEsol+U search for the lowest filling of the orbitals (16 atoms, 6 k-points, spin-polarised, light settings): 16 s on 4 vCPUs (AMD EPYC).", "Together these used 6.8 vCPU-hours."]}}